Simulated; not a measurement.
{"material": "amorphous SiO₂/largely crystalline HfO₂ with an oxide layer of 75% Te and 25% La", "family": "dipole layers between amorphous silica and largely crystalline hafnia", "design": {"dopant": "Te", "codopant": "La", "share": 25}, "added_cations_1e14_per_cm2": {"La": 1.81, "Te": 5.44}, "method": "Learned potentials made this structure. NEP89 quenched the two films, and PET-MAD relaxed them, and then, with every mass set to 25 u, melted the middle of the stack at 5000 K, held it at 3200 K for 4.5 ps, cooled it to 1400 K in 9 ps and then to 100 K, and relaxed it. r²SCAN at 500 eV (PAW, Γ point, dipole correction) then relaxed it for up to 12 steps, towards 0.12 eV/Å. Atoms tagged 0 stayed where the potentials put them, and those tagged 2 moved as one body. The undoped stacks' and crystalline oxides' values were calculated beforehand in the DFT code, with the same PAW files. A threshold shift is the vacuum step of a blank, which is the same stack with a layer of HfO₂, less this stack's.", "check_against_measurements": "This method missed its check: for six elements, differences between mean shifts were 0.32 V off, where 0.25 was allowed and predicting no change gives 0.44. That supports a large change's direction, and not its size. The other quantities are unchecked. No measured shift was compared for Te.", "limits": "There is no silicon channel, gate metal or fixed charge, and the layer was put at the interface by hand. The potentials have no explicit long-range electrostatics. PET-MAD's energies favour large dipoles more than r²SCAN's do, so it probably exaggerates differences between layers. The slab's free faces can set its gap. The melt's height is fixed by an assumed volume for each oxide, which the added thickness mostly repeats.", "note": "This is one small glass. Its step scatters from glass to glass by 0.6 to 1.2 V, depending on the layer, so only the mean of many is a prediction. A state's shares are as the DFT code divides it among the atoms, and another division would give other shares.", "zero_of_the_shifts": "The blank only adds HfO₂ to HfO₂, which should shift nothing, yet its vacuum step lies 0.26 ± 0.05 V from that of the stack with no layer, for an unknown cause. So the zero of these shifts is unsure by about that much, and those from the blank were mostly more negative than the measured ones.", "threshold_shift_of_all_cells_V": {"mean": -0.716, "standard_error": 0.081, "cells": 128, "mean_from_the_stack_with_no_layer": -0.451}, "r2SCAN": {"vacuum_step_hafnia_less_silica_eV": -0.257, "slab_gap_eV": 2.609, "highest_filled_state_shares": {"Si": 0.0, "O": 0.95, "Hf": 0.05, "Te": 0.0, "La": 0.0}, "lowest_empty_state_shares": {"Si": 0.0, "O": 0.43, "Hf": 0.02, "Te": 0.54, "La": 0.0}, "threshold_shift_V": -0.991, "largest_force_left_eV_per_angstrom": 0.115, "dopants": {"La": {"effective_coordination_number": 6.35, "oxygen_bond_angstrom": 2.478, "share_of_its_oxygens_on_Si": 0.0, "share_of_its_oxygens_on_Hf": 0.62}, "Te": {"effective_coordination_number": 3.18, "oxygen_bond_angstrom": 1.912, "share_of_its_oxygens_on_Si": 0.18, "share_of_its_oxygens_on_Hf": 0.35}}, "Si_O_Si_bridges": 46, "oxygens_on_one_Si": 4, "O_O_bonds": 0}, "structure_from_the_learned_potentials": {"cell_angstrom": [10.5, 10.5, 30.0], "elements": "Si O O O O O O Si O Si O O Si O Si Si O O O O O O O Si O Si Si Si O Si O O Si O Si O O O Si Si O O O O O O Si Si O O O O O O Si Si O O O O O Si Si O O O O Si O Si O Si Hf O O Hf O O Hf Hf Hf O O Hf O O Hf O O O O O O Hf Hf O O Hf O O O O O O O O Hf O O Hf O O Hf Hf O O Hf O O O O O O Hf O Hf O O O Hf O O O Hf Hf Hf Hf O O O O O Hf Hf O O O Te O La Te O O Te O O O O O Te O La O Te Te O O", "tags": "11101010101011101001100101010110001111101001011000011100110100110100000121111222111222112121221211121112111222122122121122212111121221212121222211111111111111111111111", "positions_angstrom": [[8.258, 3.311, 11.52], [2.66, 10.378, 11.111], [4.426, 5.895, 15.783], [4.388, 4.452, 6.161], [7.293, 0.552, 21.134], [7.135, 4.186, 6.094], [1.829, 2.208, 11.854], [8.097, 5.47, 6.469], [7.006, 2.529, 12.155], [2.338, 1.19, 5.905], [6.291, 1.34, 9.92], [5.652, 2.505, 7.538], [5.752, 7.39, 9.691], [7.09, 6.479, 9.967], [10.062, 5.35, 12.359], [0.326, 8.301, 8.53], [8.177, 8.663, 11.935], [5.387, 7.601, 8.138], [7.51, 8.94, 7.072], [6.453, 0.041, 12.269], [0.292, 3.037, 14.434], [2.685, 3.723, 7.873], [7.8, 0.941, 7.662], [0.606, 2.91, 11.036], [9.202, 10.196, 5.516], [6.03, 1.402, 11.524], [0.176, 9.542, 5.848], [0.457, 4.546, 15.048], [9.549, 5.746, 5.768], [3.085, 1.41, 11.198], [8.651, 4.541, 12.49], [5.148, 8.707, 5.876], [6.307, 1.23, 8.31], [0.181, 9.492, 7.462], [1.849, 8.993, 11.058], [5.503, 8.117, 12.647], [9.536, 8.315, 9.548], [4.576, 6.754, 10.615], [7.364, 5.108, 9.166], [5.132, 10.328, 6.133], [8.331, 7.219, 17.042], [1.743, 5.409, 5.933], [5.978, 4.854, 8.375], [0.592, 4.474, 11.462], [0.517, 6.892, 7.74], [3.39, 1.92, 9.684], [4.175, 7.206, 12.146], [0.481, 6.482, 6.166], [0.49, 7.967, 5.38], [2.345, 2.781, 5.448], [3.814, 0.568, 5.588], [6.15, 8.861, 10.259], [1.626, 8.522, 9.51], [9.594, 2.366, 11.379], [2.765, 4.144, 6.303], [6.256, 7.944, 6.808], [7.819, 3.878, 10.084], [5.185, 1.739, 15.554], [8.501, 5.274, 8.044], [4.489, 1.686, 11.95], [6.557, 0.323, 5.47], [7.849, 10.387, 6.401], [6.585, 9.01, 11.81], [0.333, 9.13, 11.683], [1.267, 0.123, 5.276], [0.904, 2.64, 9.47], [5.297, 0.058, 7.758], [2.272, 2.344, 8.618], [1.971, 1.234, 7.489], [5.749, 4.013, 6.984], [7.004, 6.656, 6.189], [9.552, 8.241, 11.175], [10.09, 2.246, 24.289], [4.511, 9.126, 19.001], [4.675, 4.23, 20.498], [0.718, 5.906, 20.621], [0.064, 5.612, 13.867], [3.692, 3.995, 24.716], [2.249, 7.494, 23.194], [4.84, 5.743, 24.282], [9.994, 4.055, 18.229], [2.025, 4.959, 15.382], [4.843, 7.38, 20.741], [10.088, 5.746, 24.298], [6.09, 5.744, 22.697], [6.132, 0.493, 24.663], [8.341, 2.24, 20.389], [7.219, 3.882, 21.081], [8.94, 7.497, 24.724], [1.985, 4.108, 21.017], [8.943, 0.502, 24.724], [1.958, 8.988, 19.181], [8.941, 3.994, 24.719], [4.838, 9.241, 24.288], [8.643, 7.645, 19.202], [0.839, 9.239, 22.712], [4.691, 0.333, 20.839], [6.019, 5.739, 20.6], [3.415, 2.231, 19.734], [0.883, 3.997, 24.662], [6.522, 2.001, 19.221], [9.784, 5.848, 19.095], [2.929, 10.268, 14.848], [3.367, 9.242, 22.9], [7.959, 9.591, 15.544], [7.183, 9.128, 18.936], [5.976, 9.222, 20.529], [8.619, 2.247, 22.9], [0.883, 0.496, 24.662], [7.505, 7.496, 23.191], [10.106, 7.764, 20.662], [3.691, 7.494, 24.715], [10.09, 9.245, 24.3], [3.173, 4.169, 19.029], [8.618, 9.248, 22.913], [3.364, 5.744, 22.899], [5.331, 2.255, 20.724], [0.846, 2.245, 22.707], [1.294, 3.38, 18.556], [7.106, 5.991, 18.853], [0.838, 5.748, 22.711], [3.37, 2.243, 22.906], [6.132, 4.0, 24.663], [0.39, 9.668, 20.399], [3.692, 0.492, 24.719], [3.291, 7.479, 19.361], [9.76, 9.314, 18.608], [3.827, 3.536, 17.202], [2.167, 7.286, 21.086], [7.506, 0.497, 23.196], [1.204, 0.774, 18.922], [8.617, 5.747, 22.91], [6.131, 7.49, 24.658], [3.211, 0.206, 19.386], [7.503, 3.997, 23.191], [1.058, 2.245, 20.422], [4.838, 2.244, 24.295], [9.962, 3.604, 20.443], [6.092, 2.25, 22.712], [7.391, 7.472, 20.994], [0.882, 7.496, 24.672], [6.093, 9.24, 22.706], [2.254, 3.994, 23.19], [2.255, 0.493, 23.192], [0.008, 8.254, 15.479], [4.601, 5.891, 18.573], [8.894, 2.416, 18.423], [4.772, 3.751, 15.64], [8.031, 2.159, 15.472], [7.972, 0.467, 17.499], [4.436, 10.494, 15.869], [3.388, 0.501, 17.353], [9.904, 0.926, 20.733], [8.702, 7.882, 15.299], [2.034, 5.865, 19.024], [6.349, 4.532, 16.6], [9.846, 6.723, 11.602], [10.219, 0.855, 16.208], [10.053, 4.69, 16.345], [6.006, 6.337, 17.284], [2.763, 8.011, 11.948], [1.188, 9.706, 16.931], [3.883, 6.126, 13.282], [9.514, 1.531, 14.608], [2.828, 6.758, 15.145], [2.817, 7.665, 16.883], [2.003, 0.414, 21.146]]}, "structure_after_r2SCAN": {"cell_angstrom": [10.5, 10.5, 30.0], "elements": "Si O O O O O O Si O Si O O Si O Si Si O O O O O O O Si O Si Si Si O Si O O Si O Si O O O Si Si O O O O O O Si Si O O O O O O Si Si O O O O O Si Si O O O O Si O Si O Si Hf O O Hf O O Hf Hf Hf O O Hf O O Hf O O O O O O Hf Hf O O Hf O O O O O O O O Hf O O Hf O O Hf Hf O O Hf O O O O O O Hf O Hf O O O Hf O O O Hf Hf Hf Hf O O O O O Hf Hf O O O Te O La Te O O Te O O O O O Te O La O Te Te O O", "tags": "11101010101011101001100101010110001111101001011000011100110100110100000121111222111222112121221211121112111222122122121122212111121221212121222211111111111111111111111", "positions_angstrom": [[8.301, 3.347, 11.572], [2.744, 10.328, 11.1], [4.959, 5.637, 15.666], [4.388, 4.452, 6.161], [7.842, 0.448, 21.088], [7.135, 4.186, 6.094], [1.835, 2.141, 11.81], [8.097, 5.47, 6.469], [7.017, 2.579, 12.16], [2.338, 1.19, 5.905], [6.321, 1.369, 9.912], [5.652, 2.505, 7.538], [5.786, 7.424, 9.682], [7.116, 6.506, 9.945], [10.19, 5.333, 12.39], [0.326, 8.301, 8.53], [8.215, 8.65, 11.919], [5.387, 7.601, 8.138], [7.51, 8.94, 7.072], [6.526, 0.068, 12.238], [0.815, 3.018, 14.36], [2.685, 3.723, 7.873], [7.8, 0.941, 7.662], [0.624, 2.887, 11.018], [9.202, 10.196, 5.516], [6.07, 1.432, 11.52], [0.176, 9.542, 5.848], [0.859, 4.515, 15.014], [9.549, 5.746, 5.768], [3.123, 1.376, 11.18], [8.766, 4.543, 12.555], [5.148, 8.707, 5.876], [6.307, 1.23, 8.31], [0.181, 9.492, 7.462], [1.896, 8.962, 11.053], [5.537, 8.143, 12.602], [9.559, 8.284, 9.565], [4.604, 6.778, 10.569], [7.368, 5.117, 9.176], [5.132, 10.328, 6.133], [8.932, 7.16, 17.0], [1.743, 5.409, 5.933], [5.978, 4.854, 8.375], [0.644, 4.457, 11.412], [0.517, 6.892, 7.74], [3.397, 1.9, 9.663], [4.234, 7.195, 12.111], [0.481, 6.482, 6.166], [0.49, 7.967, 5.38], [2.345, 2.781, 5.448], [3.814, 0.568, 5.588], [6.2, 8.895, 10.231], [1.64, 8.521, 9.496], [9.61, 2.368, 11.39], [2.765, 4.144, 6.303], [6.256, 7.944, 6.808], [7.858, 3.941, 10.14], [6.004, 1.493, 16.036], [8.501, 5.274, 8.044], [4.522, 1.691, 11.922], [6.557, 0.323, 5.47], [7.849, 10.387, 6.401], [6.633, 9.034, 11.787], [0.382, 9.133, 11.678], [1.267, 0.123, 5.276], [0.895, 2.623, 9.447], [5.297, 0.058, 7.758], [2.272, 2.344, 8.618], [1.971, 1.234, 7.489], [5.749, 4.013, 6.984], [7.004, 6.656, 6.189], [9.602, 8.225, 11.197], [10.663, 2.134, 24.245], [5.103, 9.052, 18.932], [5.243, 4.138, 20.439], [1.288, 5.833, 20.587], [0.332, 5.547, 13.85], [4.265, 3.883, 24.672], [2.822, 7.382, 23.15], [5.413, 5.632, 24.238], [10.533, 3.941, 18.206], [2.393, 4.978, 15.386], [5.43, 7.251, 20.619], [10.661, 5.634, 24.254], [6.663, 5.632, 22.653], [6.705, 0.381, 24.62], [8.908, 2.095, 20.346], [7.779, 3.747, 21.026], [9.513, 7.385, 24.681], [2.553, 3.993, 20.965], [9.516, 0.39, 24.68], [2.539, 8.899, 19.174], [9.514, 3.882, 24.676], [5.412, 9.129, 24.244], [9.216, 7.561, 19.141], [1.412, 9.127, 22.669], [5.26, 0.223, 20.814], [6.61, 5.622, 20.568], [3.989, 2.121, 19.685], [1.456, 3.885, 24.618], [7.044, 1.867, 19.156], [10.348, 5.736, 19.066], [3.694, 10.375, 14.667], [3.94, 9.13, 22.856], [8.518, 9.54, 15.517], [7.784, 9.078, 18.886], [6.565, 9.126, 20.463], [9.192, 2.135, 22.856], [1.456, 0.384, 24.618], [8.078, 7.384, 23.147], [10.66, 7.641, 20.649], [4.265, 7.382, 24.671], [10.664, 9.133, 24.256], [3.711, 4.056, 19.004], [9.191, 9.136, 22.869], [3.937, 5.632, 22.855], [5.888, 2.148, 20.692], [1.419, 2.133, 22.663], [1.831, 3.282, 18.52], [7.655, 5.863, 18.769], [1.411, 5.637, 22.667], [3.944, 2.131, 22.862], [6.706, 3.889, 24.619], [0.965, 9.537, 20.409], [4.265, 0.38, 24.675], [3.865, 7.384, 19.266], [10.395, 9.157, 18.601], [4.285, 3.346, 17.147], [2.742, 7.195, 21.036], [8.079, 0.385, 23.152], [1.758, 0.685, 18.899], [9.19, 5.635, 22.866], [6.705, 7.378, 24.614], [3.783, 0.101, 19.365], [8.076, 3.885, 23.147], [1.608, 2.13, 20.395], [5.412, 2.132, 24.251], [10.502, 3.459, 20.393], [6.666, 2.138, 22.668], [7.958, 7.358, 20.931], [1.455, 7.384, 24.628], [6.666, 9.128, 22.662], [2.827, 3.882, 23.146], [2.828, 0.381, 23.148], [0.548, 8.213, 15.426], [5.142, 5.74, 18.455], [9.419, 2.299, 18.372], [5.383, 3.419, 15.7], [8.591, 2.11, 15.189], [8.248, 0.605, 17.308], [4.992, 10.281, 15.918], [3.837, 0.31, 17.288], [10.469, 0.794, 20.72], [9.246, 7.836, 15.277], [2.603, 5.765, 18.991], [6.878, 4.266, 16.651], [9.93, 6.728, 11.676], [10.745, 0.887, 16.183], [10.459, 4.566, 16.32], [6.548, 6.112, 17.212], [2.787, 7.95, 11.935], [1.608, 9.65, 16.993], [4.065, 6.046, 13.196], [10.151, 1.449, 14.516], [3.39, 6.636, 15.185], [3.494, 7.561, 16.935], [2.578, 0.302, 21.109]]}, "run_times": ["melt and quench of 2 cells with the learned potential PET-MAD, 64 runs (167 atoms): 2,096 to 5,328 s each on 4 vCPUs (AMD EPYC, Intel Xeon).", "r²SCAN relaxation, 128 runs (167 atoms): 142 to 1,165 s each on 16 vCPUs (AMD EPYC, Intel Xeon).", "HSE06 single point, 4 runs (167 atoms): 651 to 1,505 s each on 16 vCPUs (AMD EPYC, Intel Xeon)."]}